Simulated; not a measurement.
{"formula": "Nb7P4", "space_group": "C2/m", "property": "surface energy and work function", "of": {"face": "(0 0 1)", "terminations": ["Nb, with NbP at 0.31 Å beneath it as cut", "Nb, with Nb at 0.37 Å and P at 0.66 Å beneath it as cut"]}, "method": {"name": "r²SCAN on a slab", "program": "dft", "known_error": "In our r²SCAN tests, work functions were 0.2 eV too low on average and up to 0.7 (37 faces of 16 crystals), and five elements' mean surface energies within 21% of measurement; compounds' are untested."}, "notes": ["The surface stress is rough: in our test on one face of a metal, it went from 0.8 to 1.9 N/m with the mesh and the thickness.", "The cut breaks 30.9 Nb–Nb (2.91 to 3.50 Å) and 19.3 Nb–P (2.48 to 3.03 Å) bonds per nm², for the two new faces together.", "The slab's two sides differ, so its energy and stress are their means, and any pair of numbers is in the order of the terminations.", "The slab is bare and stoichiometric. A learned potential (PET-OMat) chose its cut and starting positions, from which r²SCAN relaxed it, with its middle held. A reconstruction may have been missed, and no other thickness was tried."], "values": {"mean_surface_energy_J_per_m2": 2.21, "work_function_eV": [3.49, 3.42], "mean_tensile_surface_stress_averaged_over_directions_N_per_m": 0.1, "outer_atoms_move_out_from_slab_middle_A": [{"Nb": -0.14}, {"Nb": -0.34}]}, "structure": {"cell": {"a": 14.994, "b": 3.451, "c": 13.877, "beta": 104.83}, "sites": [["Nb", "2a", 0, 0, 0], ["Nb", "2d", 0, 0.5, 0.5], ["Nb", "4i", 0.0035, 0, 0.6652], ["Nb", "4i", 0.175, 0, 0.5408], ["Nb", "4i", 0.1951, 0, 0.3119], ["Nb", "4i", 0.2096, 0, 0.8], ["Nb", "4i", 0.3375, 0, 0.0276], ["Nb", "4i", 0.4314, 0, 0.8276], ["P", "4i", 0.0641, 0, 0.8494], ["P", "4i", 0.1741, 0, 0.1123], ["P", "4i", 0.3694, 0, 0.3358], ["P", "4i", 0.3737, 0, 0.602]], "relaxed_in": "r²SCAN", "starting_structure": "a measured one from the Crystallography Open Database", "slab": {"atoms": 22, "thickness_A": 13.4, "surface_cell": {"a": 3.45, "b": 7.69, "gamma": 103.0}}}, "ground_state": {"method": "r²SCAN", "program": "dft", "energy_above_hull_meV_per_atom": 0, "magnetic_order": "none"}, "notes_on_the_results": {"notes": ["Another cut of this face gives 2.2 J/m², as the mean of its two sides."]}, "run_times": {"this_property": ["The learned potential PET-OMat, first guess at the structure, which DFT may not use (22 atoms): 10 s on 4 vCPUs (AMD EPYC).", "The learned potential PET-OMat, screening and relaxations of candidate slabs, 4 runs: from 11 s (at most 112 atoms) to 2.9 min (at most 112 atoms, 13 faces) on 16 vCPUs, summing to 5.1 min.", "r²SCAN relaxation in a fixed cell (110 atoms, 12 k-points, cell with vacuum, 7 steps): 3.0 min on 16 vCPUs (AMD EPYC).", "r²SCAN single point, 2 runs: 83 s (22 atoms, 624 k-points) and 2.7 min (110 atoms, 24 k-points, cell with vacuum) on 16 vCPUs (AMD EPYC).", "r²SCAN single point (22 atoms, 640 k-points): 5.0 min on 4 vCPUs (Intel Xeon Platinum 8488C).", "r²SCAN relaxation in a fixed cell, 3 runs (cell with vacuum): from 50 s (22 atoms, 55 k-points, 7 steps) to 2.5 min (132 atoms, 9 k-points, 6 steps) on 16 vCPUs (AMD EPYC), summing to 4.7 min.", "r²SCAN single point, 5 runs: from 45 s (22 atoms, 128 k-points, cell with vacuum) to 8.5 min (132 atoms, 16 k-points, cell with vacuum) on 16 vCPUs, summing to 13 min.", "Together these used 8.4 vCPU-hours.", "These runs were for 4 cuts of its faces together."]}}